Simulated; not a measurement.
{"formula": "SrCu6Sb2", "space_group": "P4/mmm", "property": "plasma frequency and Fermi velocity", "method": {"name": "r²SCAN", "program": "The DFT code and BoltzTraP2 26.3.1", "known_error": "In our tests on 28 metals, its plasma frequencies missed the measured ones by 13% in the median and were mostly too high, most of all in the magnets Fe and FeSn, at 1.7 and 2.6 times the measured."}, "notes": ["BoltzTraP2 interpolated the bands from 312 irreducible k-points. The sums over the Fermi surface are at 300 K, without spin–orbit coupling. The plasma frequency is Drude's, unscreened. All electrons are taken to have one mean free path λ, which isn't calculated. Correlations that make electrons heavier are left out."], "structure": {"cell": {"a": 4.274, "c": 8.957}, "sites": [["Sr", "1a", 0, 0, 0], ["Cu", "1b", 0, 0, 0.5], ["Cu", "1d", 0.5, 0.5, 0.5], ["Cu", "4i", 0, 0.5, 0.3552], ["Sb", "2h", 0.5, 0.5, 0.1906]], "relaxed_in": "r²SCAN", "starting_structure": "a calculated one from the Alexandria database"}, "values": {"plasma_frequency_eV": 4.84, "rms_fermi_velocity_1e5_m_per_s": 7.21, "resistivity_times_mean_free_path_1e-16_ohm_m2": 16.5, "lowest_plasma_frequency_eV": 3.89, "highest_plasma_frequency_eV": 5.25, "resistivity_times_mean_free_path_along_best_axis_1e-16_ohm_m2": 14.3, "resistivity_times_mean_free_path_along_worst_axis_1e-16_ohm_m2": 23.9}, "ground_state": {"method": "r²SCAN", "program": "dft", "energy_above_hull_meV_per_atom": 75, "magnetic_order": "none"}, "notes_on_the_results": {"notes": ["The plasma frequency is 5.25 eV in the ab plane and 3.89 along c, with a root mean square of 4.84. On their own k-mesh, these sums have 0.31 states per eV and atom at the Fermi level.", "The resistivity times λ is 14.3 × 10⁻¹⁶ Ω m² in the ab plane and 23.9 along c, with a harmonic mean of 16.5."]}, "run_times": {"this_property": ["r²SCAN single point with band energies (9 atoms, 294 k-points, bands at 56 k-points): 17 s on 4 vCPUs (Intel Xeon).", "r²SCAN single point with band energies, 4 runs (9 atoms, 294 k-points): from 7 s (bands at 312 k-points) to 17 s (bands at 320 k-points) on 16 vCPUs, summing to 49 s.", "BoltzTraP2, band interpolation and Boltzmann transport, 3 runs (9 atoms, 6 bands): from 11 s (56 irreducible k-points) to 13 s (126 irreducible k-points) on 4 vCPUs (AMD EPYC), summing to 35 s.", "Together these used 17 vCPU-minutes."]}}